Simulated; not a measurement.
{"formula": "LiRuO4", "space_group": "Cmcm", "property": "electric field gradients and quadrupole couplings", "method": {"name": "r²SCAN", "program": "dft", "known_error": "In our tests on 74 crystals, none a known magnet or with a U, 83 quadrupole couplings lay typically 10% from the measured ones, but small ones can be far off, and in four salts with nearly degenerate d orbitals Fe's Mössbauer splittings were mostly 1.6 to 3 times too large."}, "notes": ["The gradients are for atoms at rest. Vzz is the tensor's principal value of largest size. A coupling is the size of eQVzz/h, for the isotope's tabulated quadrupole moment Q (Stone, IAEA, INDC(NDS)-0833, 2021). A site's number counts its element's sites in the structure's order.", "The gradients are those of the magnetic state, whose order, uneven filling of the orbitals or slight distortion can give a site a gradient or an asymmetry that the structure's symmetry forbids. Where it makes a site's atoms differ, the largest is given. An NQR line leaves out the hyperfine field of that order, which would split it.", "The remaining notes are on the crystal's structure and ground state.", "Without a U, r²SCAN can turn an insulating oxide or halide with moments into a metal.", "r²SCAN can give a metal moments that are too large, or that the real one lacks, and can choose the wrong order."], "caution": "Some of these results are doubtful; see the notes after them.", "structure": {"cell": {"a": 5.68, "b": 8.475, "c": 6.34}, "sites": [["Li", "4a", 0, 0, 0], ["Ru", "4c", 0, 0.3577, 0.25], ["O", "8f", 0, 0.2436, 0.0275], ["O", "8g", 0.2481, 0.4777, 0.25]], "relaxed_in": "r²SCAN", "starting_structure": "a calculated one from the Alexandria database"}, "values": {"sites": {"Li": {"Vzz_1e21_V_per_m2": -0.04}, "Ru": {"Vzz_1e21_V_per_m2": -1.15, "asymmetry": 1.0, "isotope": "101Ru", "quadrupole_coupling_size_MHz": 12.8, "highest_NQR_line_MHz": 3.39}, "O1": {"Vzz_1e21_V_per_m2": 6.93, "asymmetry": 0.14, "isotope": "17O", "quadrupole_coupling_size_MHz": 4.29, "highest_NQR_line_MHz": 1.28}, "O2": {"Vzz_1e21_V_per_m2": 8.18, "asymmetry": 0.03, "isotope": "17O", "quadrupole_coupling_size_MHz": 5.06, "highest_NQR_line_MHz": 1.52}}}, "ground_state": {"method": "r²SCAN", "program": "dft", "energy_above_hull_meV_per_atom": 73, "magnetic_order": "ferromagnetic"}, "notes_on_the_results": {"notes": ["At Ru, O1 and O2, a coarser mesh of k-points may change the gradient by up to a quarter, or by 0.04 × 10²¹ V/m² where it is small.", "At Li the asymmetry comes out as 0.49, with Vzz at 24° to its shortest bond (to O), and 7Li's coupling and highest NQR line as 0.034 and 0.018 MHz. Only Vzz is given as a value, and it shows only that the gradient is near zero, since in a metal so small a one may be mostly the k-mesh's noise.", "Where the asymmetry is near 1, Vzz's sign and axis say little.", "The remaining notes are on the crystal's structure and ground state.", "Learned potentials relaxed some other structures of this formula and put them higher, and DFT didn't calculate them, so one may still be lower.", "The ground state leaves out spin–orbit coupling, which is strong on Ru, and can change or remove the moments, and with them the order and any gap."]}, "run_times": {"this_property": ["r²SCAN single point with electric field gradients, 2 runs (12 atoms, spin-polarised): 22 s (576 k-points) and 40 s (1,210 k-points) on 16 vCPUs (Intel Xeon)."]}}